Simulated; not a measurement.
{"formula": "UO2Br", "space_group": "Cmcm", "property": "orbital make-up of the electronic states", "method": {"name": "r²SCAN+rVV10, with Löwdin's projections of the states", "program": "our DFT code", "known_error": "In our tests on 61 crystals, our DFT code and VASP agreed within 0.05 eV on a centre and 1 point on a share nine times in ten, but another choice of orbitals often changes a share by 10 to 60% of itself, and typically moves a centre by 0.1 eV, or by 0.3 for an early metal's d and 0.7 for a metal's p."}, "notes": ["Our DFT code projects the states on free atoms' orbitals, made orthogonal by Löwdin's method, and our own script averages over energy, so counts and shares are approximate.", "A shell's centre is the mean energy of the middle 80% of its filled states, over all its element's atoms, and its marks are the means around their 10% and 90% points. Its count includes its share of the bonds, so a formally empty shell has one too.", "What a shell has below the lowest energy that is counted, as in the 2s bands of N, O and F, is left out, so its count can be short.", "Energies are from the valence-band top, and states are counted down to −12 eV. A shell may have gaps between its marks, so its centre is a mean and needn't be a level. Weight in a distant band can pull a mark far out, and the centre too.", "In reality the 5f states of U are much changed by spin–orbit coupling and by correlation, which are left out, so their figures are only a rough guide.", "The shares of the highest filled and the lowest empty state are means over any states that are degenerate with them. Those within 0.3 eV can differ, since a flatter band nearby can outweigh that state.", "The rest of the states lies in shells that aren't named, such as most elements' outer s, or in no orbital, as between the atoms. Most metals' empty p shells aren't projected on, so their neighbours' counts and shares take in part of that weight.", "The d shell of U is wide enough to take in part of the neighbours' states, so its weight in the filled states can be too high.", "These states are calculated without spin–orbit coupling, which would split Br 4p.", "The remaining notes are on the crystal's structure and ground state.", "A partly filled 5f shell has several states in r²SCAN, and a calculation can end in one that is up to 0.1 eV per atom above the lowest, with another gap and another ranking of the magnetic orders.", "The ground state's moments on uranium are the spins alone, without the orbital moments that spin–orbit coupling brings. The real moments on uranium, and their order, may be quite different, or they may vanish.", "r²SCAN puts the filled 5f levels of uranium too high and the empty ones too low, so the real gap may be much wider than r²SCAN's, as it was by 1.5 to 2 eV in our tests of three dioxides.", "With spin–orbit coupling a gap in r²SCAN+rVV10 is usually too narrow, so it needn't be nearer the real one than the gap without.", "r²SCAN+rVV10 can choose the wrong magnetic order, or give one to a crystal that really has none."], "caution": "The crystal's structure or ground state is in some doubt; see the notes after the results.", "structure": {"cell": {"a": 4.114, "b": 20.158, "c": 4.001}, "sites": [["U", "4c", 0, 0.078, 0.25], ["O", "4c", 0, 0.5778, 0.25], ["O", "4c", 0, 0.9641, 0.25], ["Br", "4c", 0, 0.8143, 0.25]], "relaxed_in": "r²SCAN+rVV10", "starting_structure": "a measured one from the Crystallography Open Database"}, "values": {"filled_shells": {"U 6d": {"electrons_per_atom": 1.6, "centre_eV": -4.49, "lower_mark_eV": -5.7, "upper_mark_eV": -2.5}, "U 5f": {"electrons_per_atom": 2.6, "centre_eV": -2.03, "lower_mark_eV": -4.5, "upper_mark_eV": 0.0}, "O 2p": {"electrons_per_atom": 4.5, "centre_eV": -3.92, "lower_mark_eV": -5.5, "upper_mark_eV": -2.4}, "Br 4p": {"electrons_per_atom": 5.2, "centre_eV": -1.99, "lower_mark_eV": -3.2, "upper_mark_eV": -1.2}}, "shares_within_0.3_eV_of_the_valence_band_top_percent": {"U 5f": 92, "Br 4p": 4, "O 2p": 3, "the rest": 1}, "shares_within_0.3_eV_of_the_conduction_band_bottom_percent": {"U 5f": 90, "O 2p": 3, "Br 4p": 3, "U 6d": 3, "the rest": 1}, "shares_of_the_highest_filled_state_percent": {"U 5f": 92, "Br 4p": 5, "O 2p": 3, "the rest": 1}, "shares_of_the_lowest_empty_state_percent": {"U 5f": 92, "Br 4p": 4, "O 2p": 2, "U 6d": 1, "the rest": 1}}, "ground_state": {"method": "r²SCAN+rVV10", "program": "our DFT code", "energy_above_hull_meV_per_atom": 0, "magnetic_order": "antiferromagnetic"}, "notes_on_the_results": {"notes": ["The remaining notes are on the crystal's structure and ground state.", "In its magnetic order, a distortion shifts atoms by up to 0.06 Å, which is averaged out in the structure that is given."]}, "run_times": {"this_property": ["Our DFT code, r²SCAN+rVV10 single point with density of states (16 atoms, 75 k-points, 600-point k-mesh for the density of states, spin-polarised): 96 s on 16 vCPUs (AMD EPYC)."]}}